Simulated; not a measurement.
{"formula": "Mg2MnAu9", "space_group": "P4/mmm", "property": "electric field gradients and quadrupole couplings", "method": {"name": "r²SCAN", "program": "dft", "known_error": "These runs use the DFT code's usual PAW data, as the ground state did."}, "notes": ["The gradients are for atoms at rest. Vzz is the tensor's principal value of largest size. A coupling is the size of eQVzz/h, for the isotope's tabulated quadrupole moment Q (Stone, IAEA, INDC(NDS)-0833, 2021). A site's number counts its element's sites in the structure's order.", "Spin–orbit coupling is left out, which can move the gradients at and beside Au. In our tests it moved some heavy elements' by next to nothing, and Bi's in Bi₂Se₃ by over half.", "The gradients are those of the magnetic state, whose order, uneven filling of the orbitals or slight distortion can give a site a gradient or an asymmetry that the structure's symmetry forbids. Where it makes a site's atoms differ, the largest is given. An NQR line leaves out the hyperfine field of that order, which would split it.", "The remaining notes are on the crystal's structure and ground state.", "r²SCAN can give a metal moments that are too large, or that the real one lacks, and can choose the wrong order."], "caution": "Some of these results are doubtful; see the notes after them.", "structure": {"cell": {"a": 4.099, "c": 12.319}, "sites": [["Mg", "2g", 0, 0, 0.333], ["Mn", "1a", 0, 0, 0], ["Au", "1c", 0.5, 0.5, 0], ["Au", "2e", 0, 0.5, 0.5], ["Au", "2h", 0.5, 0.5, 0.3325], ["Au", "4i", 0, 0.5, 0.1651]], "relaxed_in": "r²SCAN", "starting_structure": "a calculated one from the Alexandria database"}, "values": {"sites": {"Mg": {"Vzz_1e21_V_per_m2": -0.01}, "Mn": {"Vzz_1e21_V_per_m2": null}, "Au1": {"Vzz_1e21_V_per_m2": -5.09, "asymmetry": 0.23, "Vzz_axis": "along c", "isotope": "197Au", "quadrupole_coupling_size_MHz": 67.3, "highest_NQR_line_MHz": 34.0}, "Au2": {"Vzz_1e21_V_per_m2": -7.96, "asymmetry": 0.09, "Vzz_axis": "at right angles to c", "isotope": "197Au", "quadrupole_coupling_size_MHz": 105, "highest_NQR_line_MHz": 52.7}, "Au3": {"Vzz_1e21_V_per_m2": -8.55, "asymmetry": 0.03, "Vzz_axis": "along c", "isotope": "197Au", "quadrupole_coupling_size_MHz": 113, "highest_NQR_line_MHz": 56.6}, "Au4": {"Vzz_1e21_V_per_m2": -6.93, "asymmetry": 0.06, "Vzz_axis": "at right angles to c", "isotope": "197Au", "quadrupole_coupling_size_MHz": 91.7, "highest_NQR_line_MHz": 45.9}}}, "ground_state": {"method": "r²SCAN", "program": "dft", "energy_above_hull_meV_per_atom": 30, "magnetic_order": "antiferromagnetic"}, "notes_on_the_results": {"notes": ["In 10²¹ V/m², Vzz comes out as +0.07 (asymmetry 0.82) at Mn. That isn't given as a value, since it changes much with the k-points.", "By Löwdin's projections in the DFT code, Au2's d orbitals hold 9.79 electrons, and dxy + dx²−y² − (dxz + dyz)/2 − dz² is +0.02, with z along the axis of Vzz; Au3's d orbitals hold 9.79 electrons, and dxy + dx²−y² − (dxz + dyz)/2 − dz² is +0.02, with z along the axis of Vzz; Au4's d orbitals hold 9.77 electrons, and dxy + dx²−y² − (dxz + dyz)/2 − dz² is +0.01, with z along the axis of Vzz. These counts move charge from anions to cations, so they compare only between sites with like neighbours, and to about 0.03 electron. A positive imbalance makes Vzz more positive, but uneven p orbitals, which aren't counted, often outweigh it.", "The gradient at Au1, Au2, Au3 and Au4 is less sure than the known error says. Those of linear gold(I) were 11 to 38% too small, and those of square-planar gold(III) up to 1.9 mm/s off, most of all where the measured one is near zero.", "At Mg, a coarser mesh of k-points may change the gradient by up to a quarter, or by 0.04 × 10²¹ V/m² where it is small.", "At Mg the asymmetry comes out as 0.72, and 25Mg's coupling and highest NQR line as 0.065 and 0.018 MHz. Only Vzz is given as a value, and it shows only that the gradient is near zero, since in a metal so small a one may be mostly the k-mesh's noise.", "Where the asymmetry is near 1, Vzz's sign and axis say little."]}, "run_times": {"this_property": ["r²SCAN single point with electric field gradients (24 atoms, 480 k-points, spin-polarised): 3.0 min on 16 vCPUs (Intel Xeon).", "r²SCAN single point with electric field gradients on a coarser k-mesh as a check (24 atoms, 216 k-points, spin-polarised): 2.7 min on 16 vCPUs (Intel Xeon).", "r²SCAN single point (24 atoms, 216 k-points, spin-polarised): 2.1 min on 16 vCPUs (Intel Xeon).", "Together these used 2.1 vCPU-hours."]}}